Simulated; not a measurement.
{"formula": "Ba4AuIn3", "space_group": "P4/mmm", "property": "magnetic moments under pressure", "method": {"name": "r²SCAN, from cells of slightly less and more volume with the shape and atoms relaxed, at 0 K", "program": "dft", "known_error": "In our tests of r²SCAN on three strongly magnetic metals, the net moment's fall with pressure was within 12% of the measured one in two of them, but three times too small in YFe₂, and in 29 crystals whose d ln m/d ln V was 1 or more, another meta-GGA found no magnetic order in half, and typically differed by a factor of two in the rest."}, "notes": ["The values leave out spin–orbit coupling."], "caution": "The crystal's structure or ground state is in some doubt; see the notes after the results.", "values": {"log_moment_slope_with_log_volume": 8.35, "hydrostatic_bulk_modulus_GPa": 25.3}, "structure": {"cell": {"a": 4.166, "c": 17.037}, "sites": [["Ba", "2g", 0, 0, 0.1145], ["Ba", "2g", 0, 0, 0.3722], ["Au", "1c", 0.5, 0.5, 0], ["In", "1d", 0.5, 0.5, 0.5], ["In", "2h", 0.5, 0.5, 0.2454]], "relaxed_in": "r²SCAN", "starting_structure": "a calculated one from the Alexandria database"}, "ground_state": {"method": "r²SCAN", "program": "dft", "energy_above_hull_meV_per_atom": 62, "magnetic_order": "antiferromagnetic", "kind_of_order_is_decided_in_this_method": false}, "notes_on_the_results": {"notes": ["With 2% less and more volume (steps of 0.02 in ln V), and the shape and atoms relaxed, in the same magnetic order, the pressure changes by +0.52 and −0.49 GPa, which is a bulk modulus of 25.3 GPa. Each 1% of volume changes a by 0.31% and c by 0.39%.", "The integral of the spin density's size, which is 0.19 μB per atom, changes by −18.95% when squeezed and by +14.46% when stretched, so d ln m/d ln V is 8.35.", "The remaining notes are on the crystal's structure and ground state.", "The magnetic order is undecided, since the lowest states are too close to rank with confidence. Only some starts reach its moments, and DFT often gives such a metal moments that the real one lacks, so this one's may not be real."]}, "run_times": {"this_property": ["r²SCAN relaxation in a fixed cell, 5 runs (16 atoms, 144 k-points, spin-polarised): from 29 s (1 step) to 52 s (2 steps) on 16 vCPUs (AMD EPYC), summing to 3.4 min."]}}